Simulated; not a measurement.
{"formula": "Ca3Pt8Ga", "space_group": "R3m", "property": "plasma frequency and Fermi velocity", "method": {"name": "r²SCAN", "program": "The DFT code and BoltzTraP2 26.3.1", "known_error": "In our tests on 28 metals, its plasma frequencies missed the measured ones by 13% in the median and were mostly too high, most of all in the magnets Fe and FeSn, at 1.7 and 2.6 times the measured."}, "notes": ["BoltzTraP2 interpolated the bands from 98 irreducible k-points. The sums over the Fermi surface are at 300 K, without spin–orbit coupling. The plasma frequency is Drude's, unscreened. All electrons are taken to have one mean free path λ, which isn't calculated. Correlations that make electrons heavier are left out."], "values": {"plasma_frequency_eV": 3.75, "rms_fermi_velocity_1e5_m_per_s": 4.86, "resistivity_times_mean_free_path_1e-16_ohm_m2": 18.2, "lowest_plasma_frequency_eV": 3.57, "highest_plasma_frequency_eV": 3.84, "resistivity_times_mean_free_path_along_best_axis_1e-16_ohm_m2": 17.3, "resistivity_times_mean_free_path_along_worst_axis_1e-16_ohm_m2": 20.5}, "structure": {"cell": {"a": 5.396, "c": 26.3}, "sites": [["Ca", "3a", 0, 0, 0], ["Ca", "3a", 0, 0, 0.1299], ["Ca", "3a", 0, 0, 0.5158], ["Pt", "3a", 0, 0, 0.3155], ["Pt", "3a", 0, 0, 0.8168], ["Pt", "9b", 0.1663, 0.8337, 0.4], ["Pt", "9b", 0.1665, 0.8335, 0.9001], ["Ga", "3a", 0, 0, 0.6502]], "relaxed_in": "r²SCAN", "starting_structure": "a calculated one from the Alexandria database"}, "ground_state": {"method": "r²SCAN", "program": "dft", "energy_above_hull_meV_per_atom": 64, "magnetic_order": "none"}, "notes_on_the_results": {"notes": ["The plasma frequency is 3.84 eV in the ab plane and 3.57 along c, with a root mean square of 3.75. On their own k-mesh, these sums have 0.42 states per eV and atom at the Fermi level.", "The resistivity times λ is 17.3 × 10⁻¹⁶ Ω m² in the ab plane and 20.5 along c, with a harmonic mean of 18.2."]}, "run_times": {"this_property": ["r²SCAN single point with band energies (12 atoms, 242 k-points, bands at 48 k-points): 72 s on 4 vCPUs (Intel Xeon).", "r²SCAN single point with band energies, 2 runs (12 atoms, 242 k-points): 27 s (bands at 320 k-points) and 30 s (bands at 98 k-points) on 16 vCPUs.", "BoltzTraP2, band interpolation and Boltzmann transport, 2 runs (12 atoms, 7 bands): 5 s (48 irreducible k-points) and 5 s (98 irreducible k-points) on 4 vCPUs (AMD EPYC).", "Together these used 21 vCPU-minutes."]}}